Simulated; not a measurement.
{"formula": "SrPd2Bi2", "space_group": "C2/m", "property": "relaxed structure and formation energy", "method": {"name": "r²SCAN+rVV10", "program": "dft"}, "notes": ["A learned potential took the relaxation's first steps, and DFT finished it. No distortion of lower symmetry was looked for, except any that an order of spins or orbitals brings, so the crystal may be unstable against one.", "The hull is built from a list of measured and predicted phases of these elements, in the same method. Most of those were relaxed by a learned potential and then loosely by DFT, which in a few left the potential's cell as it was.", "In our tests the cohesive energies of 22 transition metals missed by 0.4 eV per atom on average, and a compound carries its elements' errors in proportion.", "Without spin–orbit coupling, which lowers free atoms of Tl, Pb, Bi and Po, the cohesive energy is too high.", "The states at the Fermi level are averaged over about 0.1 eV.", "The formation energy is relative to fcc Sr (ferromagnetic in r²SCAN+rVV10, unlike the real metal; the moments lower that metal by about 8 meV per Sr atom), fcc Pd (ferromagnetic in r²SCAN+rVV10, unlike the real metal; the moments lower that metal by about 10 meV per Pd atom) and rhombohedral Bi."], "structure": {"cell": {"a": 6.525, "b": 7.103, "c": 6.255, "beta": 117.91}, "sites": [["Sr", "2a", 0, 0, 0], ["Pd", "4h", 0, 0.2019, 0.5], ["Bi", "4i", 0.3997, 0, 0.7204]], "relaxed_in": "r²SCAN+rVV10", "before_relaxation": {"source": "a calculated one from the Alexandria database", "space_group": "C2/m", "cell": {"a": 6.628, "b": 7.257, "c": 6.302, "beta": 118.09}, "sites": [["Sr", "2a", 0, 0, 0], ["Pd", "4h", 0, 0.2018, 0.5], ["Bi", "4i", 0.3986, 0, 0.7174]]}}, "values": {"formation_energy_eV_per_atom": -0.611, "energy_above_hull_meV_per_atom": 26, "cohesive_energy_eV_per_atom": 3.8, "band_gap_eV": 0.0, "states_at_fermi_level_per_eV_per_atom": 0.4, "unenhanced_sommerfeld_coefficient_mJ_per_K2_per_mol_of_atoms": 0.94, "density_g_per_cm3": 9.31, "volume_Å3_per_atom": 25.62, "magnetic_order": "none", "formation_energy_with_spin_orbit_eV_per_atom": -0.571, "band_gap_with_spin_orbit_eV": 0.0, "states_at_fermi_level_with_spin_orbit_per_eV_per_atom": 0.41, "dimensions_of_bonding": 3, "is_polar": false, "nearest_neighbours_Å": {"Pd–Bi": 2.72, "Sr–Pd": 3.44}, "neighbours": {"Sr": "8 Pd (4 at 3.44 and 4 at 3.92 Å) and 8 Bi (2 at 3.46, 2 at 3.76 and 4 at 3.88 Å) [2 more Bi at 4.01 Å]", "Pd": "4 Bi (2 at 2.72 and 2 at 2.77 Å), 3 Pd (1 at 2.87 and 2 at 3.33 Å) and 4 Sr (2 at 3.44 and 2 at 3.92 Å)", "Bi": "4 Pd (2 at 2.72 and 2 at 2.77 Å), 1 Bi at 3.11 Å and 4 Sr (1 at 3.46, 1 at 3.76 and 2 at 3.88 Å) [1 more Bi at 3.56 Å]"}, "lowest_mixture_of_other_formulas": [{"formula": "SrPdBi", "space_group": "Pnma", "share_of_atoms": 0.6, "formation_energy_eV_per_atom": -0.833, "structure_is_by_analogy": true}, {"formula": "PdBi", "space_group": "P6_3/mmc", "share_of_atoms": 0.4, "formation_energy_eV_per_atom": -0.306, "structure_is_from": "the Materials Project"}], "energy_above_that_mixture_meV_per_atom": 12}, "measured": ["Measured on SrPd2Bi2 (CaBe2Ge2 type, P4/nmm): band gap 0 eV (a metal, no gap)."], "notes_on_the_results": {"notes": ["The values with spin–orbit coupling rest on a further run, with no atom moved. All the others leave it out. In our tests on four compounds of Pb, formation energies lay 0.12 eV per atom below measured enthalpies on average without the coupling, and 0.03 below with it. The coupling's change in the states at the Fermi level is only rough, above all near a band's edge, since its tetrahedra aren't corrected for the bands' curvature.", "The crystal lies 26 meV per atom above another structure of this formula, one from the Materials Project in space group P2_1/m. That structure has a formation energy of −0.637 eV per atom and 25.1 Å³ per atom, and is listed with 10 atoms in its primitive cell. On its own mesh of k-points, that structure's gap is zero in r²SCAN+rVV10. The Materials Project or the COD lists a sample in that space group.", "No lower state came from starting with parallel spins."], "on_the_method": {"known_error": "On compounds with a large volume per atom in our tests, it missed measured formation enthalpies by 0.06 eV per atom and volumes by 1.7% on average. Its competing phases and elements may have used any of our builds. Put on one zero, their energies agreed within 0.13 meV per atom in nine of ten, but about one magnetic run in fifty ended in another state."}}, "run_times": {"relaxation_and_ground_state": ["The learned potential PET-MAD, first guess at the structure, which DFT may not use (5 atoms): 12 s on 4 vCPUs (AMD EPYC).", "r²SCAN+rVV10 single point, 4 runs (5 atoms): from 10 s (288 k-points, light settings) to 21 s (288 k-points, spin-polarised, light settings) on 4 vCPUs (Intel Xeon), summing to 65 s.", "r²SCAN+rVV10 single point (5 atoms, 800 k-points): 9 s on 16 vCPUs (Intel Xeon).", "r²SCAN+rVV10 relaxation (5 atoms, 288 k-points, 6 steps): 19 s on 16 vCPUs (Intel Xeon).", "r²SCAN+rVV10 single point with band energies (5 atoms, 360 k-points, bands at 495 k-points): 28 s on 16 vCPUs (Intel Xeon).", "r²SCAN+rVV10 single point with density of states (5 atoms, 180 k-points, 1,440-point k-mesh for the density of states): 5 s on 16 vCPUs (Intel Xeon).", "r²SCAN+rVV10+SOC single point with density of states (5 atoms, 180 k-points, 1,440-point k-mesh for the density of states): 30 s on 16 vCPUs (Intel Xeon).", "Together these used 29 vCPU-minutes."]}}